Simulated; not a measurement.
{"formula": "HfTiPd4", "space_group": "C2/m", "property": "electric field gradients and quadrupole couplings", "method": {"name": "r²SCAN", "program": "our DFT code", "known_error": "In our tests on 74 crystals, 83 quadrupole couplings of various elements lay typically 10% from the measured ones, and within 25% four times in five, though small ones can be far off."}, "notes": ["The gradients are for atoms at rest. Vzz is the tensor's principal value of largest size. A coupling is the size of eQVzz/h, for the isotope's tabulated quadrupole moment Q (Stone, IAEA, INDC(NDS)-0833, 2021). A site's number counts its element's sites in the structure's order.", "Spin–orbit coupling is left out, which can move the gradients at and beside Hf. In our tests it moved some heavy elements' by next to nothing, and Bi's in Bi₂Se₃ by over half."], "caution": "Some of these results are doubtful; see the notes after them.", "structure": {"cell": {"a": 9.236, "b": 3.463, "c": 6.391, "beta": 110.06}, "sites": [["Hf", "2a", 0, 0, 0], ["Ti", "2c", 0, 0, 0.5], ["Pd", "4i", 0.3375, 0, 0.1796], ["Pd", "4i", 0.3432, 0, 0.6606]], "relaxed_in": "r²SCAN", "starting_structure": "a calculated one from the Alexandria database"}, "values": {"sites": {"Hf": {"Vzz_1e21_V_per_m2": -6.6, "asymmetry": 0.43, "isotope": "177Hf", "quadrupole_coupling_size_MHz": 538, "highest_NQR_line_MHz": 113}, "Ti": {"Vzz_1e21_V_per_m2": -1.95, "asymmetry": 0.37, "Vzz_axis": "along b", "isotope": "49Ti", "quadrupole_coupling_size_MHz": 11.6, "highest_NQR_line_MHz": 2.46}, "Pd1": {"Vzz_1e21_V_per_m2": -9.17, "asymmetry": 0.38, "isotope": "105Pd", "quadrupole_coupling_size_MHz": 146, "highest_NQR_line_MHz": 42.7}, "Pd2": {"Vzz_1e21_V_per_m2": -9.66, "asymmetry": 0.25, "isotope": "105Pd", "quadrupole_coupling_size_MHz": 154, "highest_NQR_line_MHz": 45.7}}}, "ground_state": {"method": "r²SCAN", "program": "our DFT code", "energy_above_hull_meV_per_atom": 44, "magnetic_order": "none"}, "notes_on_the_results": {"notes": ["The gradient at Pd1 and Pd2 is what is left of large parts that cancel. In our repeats of gradients over 0.3 × 10²¹ V/m² that passed our other checks, our DFT code's and VASP's sizes differed by over a quarter at 3 of 36 sites of Pd and 12 of 55 of Pt.", "At Hf, Pd1 and Pd2, a coarser mesh of k-points may change the gradient by up to a quarter, or by 0.04 × 10²¹ V/m² where it is small."]}, "run_times": {"this_property": ["Our DFT code, r²SCAN single point with electric field gradients, 2 runs (6 atoms): 17 s (1,944 k-points) and 31 s (4,224 k-points) on 16 vCPUs (AMD EPYC)."]}}